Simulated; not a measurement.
{"formula": "Ni6OF11", "space_group": "Cm", "property": "orbital make-up of the electronic states", "method": {"name": "r²SCAN+U (U = 2.4 eV on Ni), with Löwdin's projections of the states", "program": "our DFT code", "known_error": "In our tests on eleven compounds of Cr to Ni, VASP's U, which acts on other orbitals than our DFT code's, gave the d states 1 to 9 points more of the valence edge, in one made the lowest empty state another band's, and moved the d states' centre up by up to 0.4 eV and the anion's p down by up to 0.6 in the five where those were compared, while another choice of orbitals often changes a share by 10 to 60% of itself."}, "notes": ["Our DFT code projects the states on free atoms' orbitals, made orthogonal by Löwdin's method, and our own script averages over energy, so counts and shares are approximate.", "A shell's centre is the mean energy of the middle 80% of its filled states, over all its element's atoms, and its marks are the means around their 10% and 90% points. Its count includes its share of the bonds, so a formally empty shell has one too.", "What a shell has below the lowest energy that is counted, as in the 2s bands of N, O and F, is left out, so its count can be short.", "Energies are from the valence-band top, and states are counted down to −12 eV. A shell may have gaps between its marks, so its centre is a mean and needn't be a level. Weight in a distant band can pull a mark far out, and the centre too.", "The U lowers the filled states of the shell that it acts on and raises the empty ones, so these figures depend on its size.", "The shares of the highest filled and the lowest empty state are means over any states that are degenerate with them. Those within 0.3 eV can differ, since a flatter band nearby can outweigh that state.", "The rest of the states lies in shells that aren't named, such as most elements' outer s, or in no orbital, as between the atoms. Most metals' empty p shells aren't projected on, so their neighbours' counts and shares take in part of that weight.", "The remaining notes are on the crystal's structure and ground state.", "In our tests on five chlorides and bromides, the gap in r²SCAN with a U was up to 1.5 eV too narrow. We have tested no fluoride, whose gap may be several eV too narrow.", "r²SCAN+U can choose the wrong magnetic order, or give one to a crystal that really has none."], "structure": {"cell": {"a": 8.975, "b": 6.62, "c": 7.227, "beta": 111.82}, "sites": [["Ni", "2a", 0, 0, 0], ["Ni", "2a", 0.0019, 0, 0.4866], ["Ni", "2a", 0.3234, 0, 0.3275], ["Ni", "2a", 0.3318, 0, 0.8248], ["Ni", "2a", 0.6631, 0, 0.1583], ["Ni", "2a", 0.6675, 0, 0.6576], ["O", "2a", 0.0978, 0, 0.2887], ["F", "2a", 0.2317, 0, 0.0268], ["F", "2a", 0.4349, 0, 0.6249], ["F", "2a", 0.5578, 0, 0.3582], ["F", "2a", 0.7655, 0, 0.9564], ["F", "2a", 0.9021, 0, 0.6958], ["F", "4b", 0.1662, 0.1979, 0.6577], ["F", "4b", 0.3288, 0.3038, 0.3269], ["F", "4b", 0.4981, 0.1974, 0.9911]], "relaxed_in": "r²SCAN+U (U = 2.4 eV on Ni)", "starting_structure": "a calculated one from the Materials Project"}, "values": {"filled_shells": {"Ni 3d": {"electrons_per_atom": 8.1, "centre_eV": -2.18, "lower_mark_eV": -5.3, "upper_mark_eV": -0.7}, "O 2p": {"electrons_per_atom": 4.8, "centre_eV": -2.88, "lower_mark_eV": -5.6, "upper_mark_eV": -0.4}, "F 2p": {"electrons_per_atom": 5.7, "centre_eV": -3.69, "lower_mark_eV": -5.7, "upper_mark_eV": -1.3}}, "shares_within_0.3_eV_of_the_valence_band_top_percent": {"Ni 3d": 43, "O 2p": 30, "F 2p": 25, "the rest": 2}, "shares_within_0.3_eV_of_the_conduction_band_bottom_percent": {"O 2p": 74, "Ni 3d": 22, "F 2p": 2, "the rest": 2}, "shares_of_the_highest_filled_state_percent": {"Ni 3d": 44, "O 2p": 30, "F 2p": 25, "the rest": 1}, "shares_of_the_lowest_empty_state_percent": {"O 2p": 73, "Ni 3d": 22, "F 2p": 2, "the rest": 3}}, "ground_state": {"method": "r²SCAN+U", "program": "our DFT code", "energy_above_hull_meV_per_atom": 34, "magnetic_order": "antiferromagnetic"}, "run_times": {"this_property": ["Our DFT code, r²SCAN+U single point with density of states (36 atoms, 5×5×5 k-mesh, 11×11×11 k-mesh for the density of states, spin-polarised): 18 min on 16 vCPUs (AMD EPYC)."]}}